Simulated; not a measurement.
{"formula": "SrZnMn(PO4)2", "space_group": "P-1", "property": "altermagnetism and spin splitting", "method": {"name": "r²SCAN+U (U = 1.7 eV on Mn)", "program": "dft", "known_error": "Its classing of a given order agreed with a second analysis for all 137 antiferromagnets in our tests, so it is as sure as the calculated order and structure."}, "notes": ["The remaining notes are on the crystal's structure and ground state.", "In our tests on oxides of divalent Mn or Ni, the gap in r²SCAN with a U was mostly too narrow, by up to 1.8 eV.", "r²SCAN+U can choose the wrong magnetic order, or give one to a crystal that really has none."], "structure": {"cell": {"a": 5.463, "b": 6.906, "c": 9.427, "alpha": 110.5, "beta": 102.04, "gamma": 97.72}, "sites": [["Sr", "2i", 0.2395, 0.2988, 0.047], ["Zn", "2i", 0.0059, 0.1202, 0.3583], ["Mn", "2i", 0.3731, 0.6665, 0.4415], ["P", "2i", 0.164, 0.4831, 0.7021], ["P", "2i", 0.3909, 0.9176, 0.2236], ["O", "2i", 0.016, 0.2527, 0.5841], ["O", "2i", 0.0422, 0.3811, 0.3063], ["O", "2i", 0.2044, 0.9493, 0.0936], ["O", "2i", 0.2627, 0.5025, 0.8695], ["O", "2i", 0.3234, 0.6935, 0.22], ["O", "2i", 0.3289, 0.0311, 0.7839], ["O", "2i", 0.3582, 0.0732, 0.3836], ["O", "2i", 0.3867, 0.5554, 0.6405]], "relaxed_in": "r²SCAN+U (U = 1.7 eV on Mn)", "starting_structure": "a calculated one from the Materials Project"}, "values": {"is_altermagnet": false, "largest_spin_moment_within_a_sphere_μB": 4.17}, "ground_state": {"method": "r²SCAN+U", "program": "dft", "energy_above_hull_meV_per_atom": 14, "magnetic_order": "antiferromagnetic"}, "notes_on_the_results": {"notes": ["In the calculated order, spins are opposed in all of the Mn–Mn pairs at 3.23 Å and in all at 4.29 Å. The real crystal's pattern can be another.", "It isn't an altermagnet, since a translation takes one spin's atoms to the other's, which makes the two spins' bands the same at every k-point. None of the orders that were searched is one."]}}